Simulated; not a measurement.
{"formula": "NiRu2Ga3", "space_group": "Cmmm", "property": "surface energy and work function", "of": {"face": "(0 1 0)", "termination": "Ga, with Ru at 0.10 Å beneath it as cut"}, "method": {"name": "r²SCAN on a slab", "program": "dft", "known_error": "In our r²SCAN tests, work functions were 0.2 eV too low on average and up to 0.7 (37 faces of 16 crystals), and five elements' mean surface energies within 21% of measurement; compounds' are untested."}, "notes": ["The surface stress is rough: in our test on one face of a metal, it went from 0.8 to 1.9 N/m with the mesh and the thickness.", "The cut breaks 31.9 Ru–Ga (2.64 Å), 15.9 Ga–Ga (2.91 Å) and 15.9 Ru–Ru (3.05 Å) bonds per nm², for the two new faces together.", "The slab is bare and stoichiometric. A learned potential (PET-OMat) chose its cut and starting positions, from which r²SCAN relaxed it. A reconstruction may have been missed, and no other thickness was tried."], "values": {"surface_energy_J_per_m2": 1.7, "work_function_eV": 4.73, "tensile_surface_stress_averaged_over_directions_N_per_m": 3.8, "outer_atoms_move_out_from_slab_middle_A": {"Ga": 0.1}}, "structure": {"cell": {"a": 4.108, "b": 12.458, "c": 3.056}, "sites": [["Ni", "2a", 0, 0, 0], ["Ru", "4i", 0, 0.3406, 0], ["Ga", "2c", 0.5, 0, 0.5], ["Ga", "4j", 0, 0.1675, 0.5]], "relaxed_in": "r²SCAN", "starting_structure": "a guess, made by putting other elements into another crystal's structure, and relaxing or resizing it with learned potentials", "slab": {"atoms": 18, "thickness_A": 18.7, "surface_cell": {"a": 3.06, "b": 4.11, "gamma": 90.0}}}, "ground_state": {"method": "r²SCAN", "program": "dft", "energy_above_hull_meV_per_atom": 0, "magnetic_order": "none"}, "run_times": {"this_property": ["The learned potential PET-OMat, first guess at the structure, which DFT may not use (6 atoms): 9 s on 4 vCPUs (AMD EPYC).", "The learned potential PET-OMat, screening and relaxations of candidate slabs, 3 runs (at most 112 atoms): from 39 s (1 face) to 2.6 min (13 faces) on 16 vCPUs (Intel Xeon), summing to 4.4 min.", "r²SCAN relaxation in a fixed cell, 4 runs (cell with vacuum): from 24 s (18 atoms, 108 k-points, 4 steps) to 2.8 min (48 atoms, 36 k-points, 5 steps) on 16 vCPUs (Intel Xeon), summing to 6.6 min.", "r²SCAN single point, 8 runs: from 17 s (6 atoms, 2,772 k-points) to 3.6 min (60 atoms, 70 k-points, cell with vacuum) on 16 vCPUs (Intel Xeon), summing to 9.8 min.", "Together these used 5.5 vCPU-hours.", "These runs were for 4 cuts of its faces together."]}}